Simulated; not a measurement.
{"formula": "Hf3Bi", "space_group": "Cmcm", "property": "Bader charges", "method": {"name": "r²SCAN, with Bader's analysis of the density", "program": "our DFT code", "known_error": "In our tests on over 100 crystals, our DFT code's and VASP's mean charges of an element differed by 0.01 e in the median, and by about 0.3 e at most, in perchlorates, where our DFT code's match a calculation with all the electrons."}, "notes": ["Sites are numbered by element in the order of the structure's list, and are given only where an element's atoms differ by 0.05 e or more.", "A Bader charge is not an oxidation state: in a salt it's usually smaller, and in an alloy it also counts how the atoms share the space.", "Our own script averages the atoms' charges, and gives any maximum of the density on a bond between two like atoms of a non-metal or metalloid to those atoms.", "Electrons between the atoms, as in an electride, count as an atom's unless the density has a maximum there.", "The values leave out spin–orbit coupling."], "structure": {"cell": {"a": 9.16, "b": 9.818, "c": 4.089}, "sites": [["Hf", "4c", 0, 0.1109, 0.25], ["Hf", "8g", 0.245, 0.3793, 0.25], ["Bi", "4c", 0, 0.6544, 0.25]], "relaxed_in": "r²SCAN", "starting_structure": "a calculated one from the Alexandria database"}, "values": {"mean_charges_e": {"Hf": 0.42, "Bi": -1.27}, "charges_of_unlike_sites_e": {"Hf1": 0.21, "Hf2": 0.53}, "mean_basin_volumes_Å3": {"Hf": 20.5, "Bi": 30.5}}, "ground_state": {"method": "r²SCAN", "program": "our DFT code", "energy_above_hull_meV_per_atom": 21, "magnetic_order": "none"}, "notes_on_the_results": {"notes": ["The remaining notes are on the crystal's structure and ground state.", "Another structure of this formula, one built by analogy with a form of Zr₃Bi, in space group I-4, lies 15 meV per atom below the crystal."]}, "run_times": {"this_property": ["Our DFT code, r²SCAN single point with Bader charges (8 atoms, 512 k-points): 99 s on 4 vCPUs (Intel Xeon)."]}}